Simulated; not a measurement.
{"formula": "Fr2NpO4", "space_group": "I4/mmm", "property": "altermagnetism and spin splitting", "method": {"name": "r²SCAN+U (U = 1 eV on Np)", "program": "dft", "known_error": "Its classing of a given order agreed with a second analysis for all 137 antiferromagnets in our tests, so it is as sure as the calculated order and structure."}, "notes": ["In the calculated order, spins are opposed in all of the Np–Np pairs at 4.40 Å and in none at 6.22 Å. The real crystal's pattern can be another.", "The values leave out spin–orbit coupling.", "The remaining notes are on the crystal's structure and ground state.", "Nearly all the compounds of Fr from which the hull is built are copies of like elements' compounds, so a missing competing phase is likelier than usual.", "The moments on neptunium are the spins alone, without the orbital moment, which opposes the spin and is usually as large or larger. The real moments on neptunium, and their order, may be quite different, or they may vanish.", "With spin–orbit coupling a gap in r²SCAN+U is usually too narrow, so it needn't be nearer the real one than the gap without.", "r²SCAN+U can choose the wrong magnetic order, or give one to a crystal that really has none."], "values": {"is_altermagnet": false, "largest_spin_moment_within_a_sphere_μB": 0.95}, "structure": {"cell": {"a": 4.4, "c": 15.528}, "sites": [["Fr", "4e", 0, 0, 0.3458], ["Np", "2a", 0, 0, 0], ["O", "4c", 0, 0.5, 0], ["O", "4e", 0, 0, 0.1218]], "relaxed_in": "r²SCAN+U (U = 1 eV on Np)", "starting_structure": "a guess, made by putting other elements into another crystal's structure, with its cell estimated from like compounds, by learned potentials and a fit to DFT's volumes"}, "ground_state": {"method": "r²SCAN+U", "program": "dft", "energy_above_hull_meV_per_atom": 0, "magnetic_order": "antiferromagnetic"}, "notes_on_the_results": {"notes": ["It isn't an altermagnet, since a translation takes one spin's atoms to the other's, which makes the two spins' bands the same at every k-point. None of the orders that were searched is one."]}}